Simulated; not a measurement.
{"formula": "Ca2Rh5GaP2", "space_group": "P4/mbm", "property": "orbital make-up of the electronic states", "method": {"name": "r²SCAN, with Löwdin's projections of the states", "program": "our DFT code", "known_error": "In our tests on 61 crystals, our DFT code and VASP agreed within 0.05 eV on a centre and 1 point on a share nine times in ten, but another choice of orbitals often changes a share by 10 to 60% of itself, and typically moves a centre by 0.1 eV, or by 0.3 for an early metal's d and 0.7 for a metal's p."}, "notes": ["Our DFT code projects the states on free atoms' orbitals, made orthogonal by Löwdin's method, and our own script averages over energy, so counts and shares are approximate.", "A shell's centre is the mean energy of the middle 80% of its filled states, over all its element's atoms, and its marks are the means around their 10% and 90% points. Its count includes its share of the bonds, so a formally empty shell has one too.", "Energies are from the Fermi level, and states are counted down to −12 eV, or −17 for Ga 4s, Ga 4p and P 3p. A shell may have gaps between its marks, so its centre is a mean and needn't be a level. Weight in a distant band can pull a mark far out, and the centre too.", "Densities of states are of both spins, and are converged to about 5%, except beside narrow peaks and in dips. Those at the Fermi level are averaged over about 0.1 eV, so beside a steep edge they take in its tail.", "The rest of the states lies in shells that aren't named, such as most elements' outer s, or in no orbital, as between the atoms. Most metals' empty p shells aren't projected on, so their neighbours' counts and shares take in part of that weight.", "The empty d shell of Ca is projected on for the shares, and not for the counts.", "The d shell of Ca is wide enough to take in part of the neighbours' states, so its weight at the Fermi level can be too high."], "structure": {"cell": {"a": 9.65, "c": 3.357}, "sites": [["Ca", "4g", 0.1733, 0.6733, 0], ["Rh", "2c", 0, 0.5, 0.5], ["Rh", "8j", 0.0699, 0.2141, 0.5], ["Ga", "2a", 0, 0, 0], ["P", "4g", 0.3737, 0.8737, 0]], "relaxed_in": "r²SCAN", "starting_structure": "a calculated one from the Alexandria database"}, "values": {"filled_shells": {"Rh 4d": {"electrons_per_atom": 8.4, "centre_eV": -2.98, "lower_mark_eV": -5.4, "upper_mark_eV": -1.4}, "Ga 4s": {"electrons_per_atom": 1.2, "centre_eV": -7.09, "lower_mark_eV": -8.3, "upper_mark_eV": -4.4}, "Ga 4p": {"electrons_per_atom": 2.4, "centre_eV": -3.08, "lower_mark_eV": -5.8, "upper_mark_eV": -0.8}, "P 3p": {"electrons_per_atom": 3.5, "centre_eV": -5.65, "lower_mark_eV": -7.3, "upper_mark_eV": -2.1}}, "states_at_the_fermi_level_per_eV_per_atom": 0.26, "mean_states_per_eV_per_atom_in_ranges_from_the_fermi_level": {"−1.5 to 0 eV": 0.38, "−0.3 to 0 eV": 0.29, "0 to 0.3 eV": 0.3, "0 to 1.5 eV": 0.5}, "shares_at_the_fermi_level_percent": {"Rh 4d": 59, "P 3p": 13, "Ga 4p": 8, "Ca 3d": 6, "Ga 4s": 1, "the rest": 13}, "states_at_the_fermi_level_per_eV_per_atom_of_its_element": {"Ca 3d": 0.072, "Rh 4d": 0.3, "Ga 4s": 0.036, "Ga 4p": 0.22, "P 3p": 0.17}}, "ground_state": {"method": "r²SCAN", "program": "our DFT code", "energy_above_hull_meV_per_atom": 36, "magnetic_order": "none"}, "notes_on_the_results": {"notes": ["Within 1.5 eV of the Fermi level the density of states, per eV and atom and averaged over about 0.1 eV, is highest (0.86) at the lower end of that range. Within 1.5 eV of the Fermi level it is lowest (0.24) at −0.40 eV."]}, "run_times": {"this_property": ["Our DFT code, r²SCAN single point with density of states, 2 runs (20 atoms, 176 k-points, 980-point k-mesh for the density of states): 49 to 79 s each on 16 vCPUs (Intel Xeon).", "Of these, the runs added for the analysis of the shells (methods run: r²SCAN) used 13 vCPU-minutes.", "Of these, the runs added for the analysis of the Fermi level (methods run: r²SCAN) used 21 vCPU-minutes.", "A calculation may also rest on runs that weren't added for it."]}}